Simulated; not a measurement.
{"series": "on hydroxylated bixbyite Y₂O₃(111), with 3.1 bridging OH per nm²: YCp₃ loses one Cp after another, the first as it arrives from the gas", "what_changes": "the number of ligands already lost", "about": "These values are gathered from the members' own records, and the series may have further members that aren't given here. A pair of members is compared in the methods that have both. The methods disagree on it if two put it in opposite orders, each by more than any stated margin, and it's otherwise too close to tell if one is within that margin. Signs are counted likewise. A percentage is null where the mean size is within the margin. Agreement between methods doesn't show that they're right.", "quantities": [{"quantity": "the barrier from the lowest earlier minimum on the surface to the saddle, in eV", "methods_and_checks": ["Plane-wave PAW DFT on slabs in the DFT code, with no zero-point terms. A learned potential proposed the structures, r²SCAN+rVV10 converged them, and any other method is a single point on those. This sort of step missed our check against measurements. Against 4 measured apparent activation energies, of silanes with silica's OH and of water with Al–CH₃, with zero-point terms added, r²SCAN+rVV10 was off by 0.27 eV on average (31% of their mean size), and too low in 2. On the same structures the error was 0.26 eV (30%) in HSE06-D3(BJ), 0.28 eV (33%) in rev-vdW-DF2, 0.48 eV (56%) in RPBE. Of 5 differences over 0.3 eV between those cases, r²SCAN+rVV10 had the right sign in 3, and was off by 0.45 eV (55%) on average. One reference was measured in supercritical CO₂, and one is our slope through two measured rates. No barrier of a metal precursor, or on a nitride, was checked. As a rough test of energies, one molecule's ligand exchanges in r²SCAN+rVV10 released this share of a whole cycle's measured heat, which includes the film's condensation: 72% for Al₂O₃. RPBE has no dispersion term, so can put a state that dispersion binds, as it does a large adsorbed molecule, far too high. The methods' agreement is therefore also counted without it."], "members": [{"member": "0", "note": "Its own record lists a doubt. Its path starts with a bond already parted, so its barrier may be only a later part's.", "r²SCAN+rVV10": 0.8, "HSE06-D3(BJ)": 0.8, "rev-vdW-DF2": 0.71, "RPBE": 0.98, "ωB97M-V": 1.03}, {"member": "1", "note": "Its own record lists a doubt.", "r²SCAN+rVV10": 1.8, "HSE06-D3(BJ)": 1.92, "rev-vdW-DF2": 1.63, "RPBE": 1.58, "ωB97M-V": 2.07}], "agreement": {"margin": 0.03, "all methods but RPBE": {"on_each_member's_sign": {"agree": 2, "disagree": 0}, "on_each_pair's_order": {"agree": 1, "disagree": 0}}, "all methods": {"on_each_member's_sign": {"agree": 2, "disagree": 0}, "on_each_pair's_order": {"agree": 1, "disagree": 0}}, "HSE06-D3(BJ) against r²SCAN+rVV10": {"on_each_member's_sign": {"agree": 2, "disagree": 0}, "on_each_pair's_order": {"agree": 1, "disagree": 0}, "mean_difference": 0.06, "mean_absolute_difference_as_percent_of_the_mean_size": 4.6, "mean_absolute_difference_in_changes_between_members_as_percent_of_their_mean_size": 12.0}, "rev-vdW-DF2 against r²SCAN+rVV10": {"on_each_member's_sign": {"agree": 2, "disagree": 0}, "on_each_pair's_order": {"agree": 1, "disagree": 0}, "mean_difference": -0.13, "mean_absolute_difference_as_percent_of_the_mean_size": 10.0, "mean_absolute_difference_in_changes_between_members_as_percent_of_their_mean_size": 8.0}, "ωB97M-V against r²SCAN+rVV10": {"on_each_member's_sign": {"agree": 2, "disagree": 0}, "on_each_pair's_order": {"agree": 1, "disagree": 0}, "mean_difference": 0.25, "mean_absolute_difference_as_percent_of_the_mean_size": 19.2, "mean_absolute_difference_in_changes_between_members_as_percent_of_their_mean_size": 4.0}, "RPBE against r²SCAN+rVV10": {"on_each_member's_sign": {"agree": 2, "disagree": 0}, "on_each_pair's_order": {"agree": 1, "disagree": 0}, "mean_difference": -0.02, "mean_absolute_difference_as_percent_of_the_mean_size": 15.4, "mean_absolute_difference_in_changes_between_members_as_percent_of_their_mean_size": 40.0}}}, {"quantity": "the largest rise on the whole way from the reactants to the products, any desorption included, in eV", "methods_and_checks": ["Plane-wave PAW DFT on slabs in the DFT code, with no zero-point terms. A learned potential proposed the structures, r²SCAN+rVV10 converged them, and any other method is a single point on those. This sort of step missed our check against measurements. Against 4 measured apparent activation energies, of silanes with silica's OH and of water with Al–CH₃, with zero-point terms added, r²SCAN+rVV10 was off by 0.27 eV on average (31% of their mean size), and too low in 2. On the same structures the error was 0.26 eV (30%) in HSE06-D3(BJ), 0.28 eV (33%) in rev-vdW-DF2, 0.48 eV (56%) in RPBE. Of 5 differences over 0.3 eV between those cases, r²SCAN+rVV10 had the right sign in 3, and was off by 0.45 eV (55%) on average. One reference was measured in supercritical CO₂, and one is our slope through two measured rates. No barrier of a metal precursor, or on a nitride, was checked. As a rough test of energies, one molecule's ligand exchanges in r²SCAN+rVV10 released this share of a whole cycle's measured heat, which includes the film's condensation: 72% for Al₂O₃. RPBE has no dispersion term, so can put a state that dispersion binds, as it does a large adsorbed molecule, far too high. The methods' agreement is therefore also counted without it."], "members": [{"member": "0", "note": "Its own record lists a doubt. Its path starts with a bond already parted, so its barrier may be only a later part's.", "r²SCAN+rVV10": 0.88, "HSE06-D3(BJ)": 0.87, "rev-vdW-DF2": 0.71, "RPBE": 1.48, "ωB97M-V": 1.03}, {"member": "1", "note": "Its own record lists a doubt.", "r²SCAN+rVV10": 1.8, "HSE06-D3(BJ)": 1.92, "rev-vdW-DF2": 1.63, "RPBE": 1.58, "ωB97M-V": 2.07}], "agreement": {"margin": 0.03, "all methods but RPBE": {"on_each_member's_sign": {"agree": 2, "disagree": 0}, "on_each_pair's_order": {"agree": 1, "disagree": 0}}, "all methods": {"on_each_member's_sign": {"agree": 2, "disagree": 0}, "on_each_pair's_order": {"agree": 1, "disagree": 0}}, "HSE06-D3(BJ) against r²SCAN+rVV10": {"on_each_member's_sign": {"agree": 2, "disagree": 0}, "on_each_pair's_order": {"agree": 1, "disagree": 0}, "mean_difference": 0.055, "mean_absolute_difference_as_percent_of_the_mean_size": 4.9, "mean_absolute_difference_in_changes_between_members_as_percent_of_their_mean_size": 14.1}, "rev-vdW-DF2 against r²SCAN+rVV10": {"on_each_member's_sign": {"agree": 2, "disagree": 0}, "on_each_pair's_order": {"agree": 1, "disagree": 0}, "mean_difference": -0.17, "mean_absolute_difference_as_percent_of_the_mean_size": 12.7, "mean_absolute_difference_in_changes_between_members_as_percent_of_their_mean_size": 0.0}, "ωB97M-V against r²SCAN+rVV10": {"on_each_member's_sign": {"agree": 2, "disagree": 0}, "on_each_pair's_order": {"agree": 1, "disagree": 0}, "mean_difference": 0.21, "mean_absolute_difference_as_percent_of_the_mean_size": 15.7, "mean_absolute_difference_in_changes_between_members_as_percent_of_their_mean_size": 13.0}, "RPBE against r²SCAN+rVV10": {"on_each_member's_sign": {"agree": 2, "disagree": 0}, "on_each_pair's_order": {"agree": 1, "disagree": 0}, "mean_difference": 0.19, "mean_absolute_difference_as_percent_of_the_mean_size": 30.6, "mean_absolute_difference_in_changes_between_members_as_percent_of_their_mean_size": 89.1}}}, {"quantity": "the reaction energy, in eV", "methods_and_checks": ["Plane-wave PAW DFT on slabs in the DFT code, with no zero-point terms. A learned potential proposed the structures, r²SCAN+rVV10 converged them, and any other method is a single point on those. This sort of step missed our check against measurements. Against 4 measured apparent activation energies, of silanes with silica's OH and of water with Al–CH₃, with zero-point terms added, r²SCAN+rVV10 was off by 0.27 eV on average (31% of their mean size), and too low in 2. On the same structures the error was 0.26 eV (30%) in HSE06-D3(BJ), 0.28 eV (33%) in rev-vdW-DF2, 0.48 eV (56%) in RPBE. Of 5 differences over 0.3 eV between those cases, r²SCAN+rVV10 had the right sign in 3, and was off by 0.45 eV (55%) on average. One reference was measured in supercritical CO₂, and one is our slope through two measured rates. No barrier of a metal precursor, or on a nitride, was checked. As a rough test of energies, one molecule's ligand exchanges in r²SCAN+rVV10 released this share of a whole cycle's measured heat, which includes the film's condensation: 72% for Al₂O₃. RPBE has no dispersion term, so can put a state that dispersion binds, as it does a large adsorbed molecule, far too high. The methods' agreement is therefore also counted without it."], "members": [{"member": "0", "note": "Its own record lists a doubt. Its path starts with a bond already parted, so its barrier may be only a later part's.", "r²SCAN+rVV10": -0.8, "HSE06-D3(BJ)": -1.11, "rev-vdW-DF2": -0.75, "RPBE": -0.08, "ωB97M-V": -0.81}, {"member": "1", "note": "Its own record lists a doubt.", "r²SCAN+rVV10": 1.48, "HSE06-D3(BJ)": 1.64, "rev-vdW-DF2": 1.19, "RPBE": 0.2, "ωB97M-V": 1.51}], "agreement": {"margin": 0.03, "all methods but RPBE": {"on_each_member's_sign": {"agree": 2, "disagree": 0}, "on_each_pair's_order": {"agree": 1, "disagree": 0}}, "all methods": {"on_each_member's_sign": {"agree": 2, "disagree": 0}, "on_each_pair's_order": {"agree": 1, "disagree": 0}}, "HSE06-D3(BJ) against r²SCAN+rVV10": {"on_each_member's_sign": {"agree": 2, "disagree": 0}, "on_each_pair's_order": {"agree": 1, "disagree": 0}, "mean_difference": -0.075, "mean_absolute_difference_as_percent_of_the_mean_size": 20.6, "mean_absolute_difference_in_changes_between_members_as_percent_of_their_mean_size": 20.6}, "rev-vdW-DF2 against r²SCAN+rVV10": {"on_each_member's_sign": {"agree": 2, "disagree": 0}, "on_each_pair's_order": {"agree": 1, "disagree": 0}, "mean_difference": -0.12, "mean_absolute_difference_as_percent_of_the_mean_size": 14.9, "mean_absolute_difference_in_changes_between_members_as_percent_of_their_mean_size": 14.9}, "ωB97M-V against r²SCAN+rVV10": {"on_each_member's_sign": {"agree": 2, "disagree": 0}, "on_each_pair's_order": {"agree": 1, "disagree": 0}, "mean_difference": 0.01, "mean_absolute_difference_as_percent_of_the_mean_size": 1.8, "mean_absolute_difference_in_changes_between_members_as_percent_of_their_mean_size": 1.8}, "RPBE against r²SCAN+rVV10": {"on_each_member's_sign": {"agree": 2, "disagree": 0}, "on_each_pair's_order": {"agree": 1, "disagree": 0}, "mean_difference": -0.28, "mean_absolute_difference_as_percent_of_the_mean_size": 87.7, "mean_absolute_difference_in_changes_between_members_as_percent_of_their_mean_size": 87.7}}}]}